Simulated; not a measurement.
{"formula": "MoO3", "space_group": "P2_1/c", "property": "Seebeck coefficient against doping and temperature", "of": {"carriers": "holes"}, "method": {"name": "Boltzmann equation at a constant relaxation time, on HSE06's bands with spin–orbit coupling, as our own script fitted them to its levels and r²SCAN's", "program": "The DFT code and BoltzTraP2 26.3.1"}, "notes": ["BoltzTraP2 interpolated the bands from 232 k-points that symmetry leaves distinct, and misses further points near the edges by about 1 meV.", "Each mass is that of one parabolic band with as many holes and the same conductivity or Seebeck coefficient.", "While one sign of carrier conducts, the coefficient depends on how the relaxation time changes with energy, and not on its length. The second set of values has scattering in proportion to the density of states, which in doped crystals missed measurements by more, nearly always falling short, and sometimes had the wrong sign.", "Doping only moves the Fermi level in the static crystal's bands, which is crude at 10²¹ per cm³. Phonon drag and polarons are left out, and whether the crystal can be so doped or so heated isn't calculated.", "The remaining notes are on the crystal's structure and ground state.", "The gap in r²SCAN is typically 20 to 30% too narrow, by our tests."], "caution": "Some of these results are doubtful; see the notes after them.", "values": {"net_doping_per_cm3": [1e+18, 1e+19, 1e+20, 1e+21], "seebeck_coefficient_microvolt_per_K": {"300 K": [718, 520, 321, 122], "600 K": [773, 574, 376, 178], "900 K": [812, 613, 415, 218]}, "seebeck_coefficient_with_scattering_by_density_of_states_microvolt_per_K": {"300 K": [718, 519, 321, 121], "600 K": [758, 559, 360, 156], "900 K": [782, 584, 385, 184]}, "seebeck_coefficient_by_axis_microvolt_per_K": {"best conducting": {"300 K": [713, 515, 316, 116], "600 K": [763, 565, 366, 167], "900 K": [797, 598, 400, 202]}, "second": {"300 K": [733, 534, 336, 135], "600 K": [778, 580, 381, 178], "900 K": [804, 606, 408, 207]}, "third": {"300 K": [754, 560, 369, 266], "600 K": [1039, 842, 643, 430], "900 K": [1007, 809, 609, 396]}}, "conductivity_over_relaxation_time_1e18_per_ohm_m_s": {"300 K": [0.011, 0.11, 1.1, 11], "600 K": [0.011, 0.11, 1.1, 11], "900 K": [0.0099, 0.099, 0.99, 9.6]}, "conductivity_over_relaxation_time_by_axis_1e18_per_ohm_m_s": {"best conducting": {"300 K": [0.025, 0.25, 2.5, 25], "600 K": [0.023, 0.23, 2.3, 22], "900 K": [0.02, 0.2, 2.0, 19]}, "second": {"300 K": [0.0082, 0.082, 0.83, 9.2], "600 K": [0.0088, 0.088, 0.88, 8.9], "900 K": [0.008, 0.08, 0.79, 7.7]}, "third": {"300 K": [0.00014, 0.0014, 0.014, 0.14], "600 K": [0.00065, 0.0066, 0.068, 0.96], "900 K": [0.0018, 0.018, 0.18, 2.2]}}, "fermi_level_below_the_valence_band_top_eV": {"300 K": [-0.16, -0.1, -0.04, 0.05], "600 K": [-0.36, -0.24, -0.12, 0.02], "900 K": [-0.58, -0.4, -0.22, -0.02]}, "conductivity_mass_in_electron_masses": {"300 K": [2.5, 2.5, 2.5, 2.5], "600 K": [2.6, 2.6, 2.6, 2.6], "900 K": [2.8, 2.8, 2.9, 3.0]}, "seebeck_mass_in_electron_masses": {"300 K": [5.7, 5.7, 5.6, 4.6], "600 K": [4.4, 4.4, 4.3, 4.0], "900 K": [3.9, 3.9, 3.9, 3.7]}, "highest_power_factor_over_relaxation_time_1e10_W_per_m_K2_s": {"300 K": 19, "600 K": 34, "900 K": 46}, "doping_at_that_power_factor_per_cm3": {"300 K": 6e+20, "600 K": 1e+21, "900 K": 1e+21}, "seebeck_coefficient_at_that_power_factor_microvolt_per_K": {"300 K": 171, "600 K": 178, "900 K": 218}, "gap_of_these_bands_eV": 2.82}, "structure": {"cell": {"a": 7.192, "b": 7.62, "c": 10.526, "beta": 131.97}, "sites": [["Mo", "4e", 0.0389, 0.0436, 0.2871], ["Mo", "4e", 0.4589, 0.5349, 0.7083], ["O", "4e", 0.0221, 0.239, 0.7294], ["O", "4e", 0.2073, 0.0139, 0.9976], ["O", "4e", 0.2136, 0.0538, 0.5039], ["O", "4e", 0.284, 0.5351, 0.2835], ["O", "4e", 0.2864, 0.5357, 0.7883], ["O", "4e", 0.4894, 0.739, 0.2071]], "relaxed_in": "r²SCAN", "starting_structure": "a calculated one from the Materials Project"}, "ground_state": {"method": "r²SCAN", "program": "dft", "energy_above_hull_meV_per_atom": 0, "magnetic_order": "none"}, "notes_on_the_results": {"notes": ["The bands are r²SCAN's, corrected by a fit to HSE06's own levels at 36 k-points. Near the edges the fit misses a point that is left out of it by about 2 meV, on average.", "The bands have a gap of 2.82 eV, against a gap of 1.94 eV in r²SCAN with spin–orbit coupling.", "Within 0.3 eV of their top, the valence bands have maxima at Γ (one valley), at the zone-boundary point k = (0, 0, 0.5) (one valley, 0.01 eV lower), at Γ (one valley, 0.20 eV lower) and at Γ (one valley, 0.22 eV lower). Here k is in the reciprocal axes of the conventional cell. Valleys with a barrier of under 15 meV between them count as one.", "The values without an axis are for grains of all orientations side by side. In so low a symmetry the axes are the conductivity's principal ones, which are found anew at each doping and temperature. It can conduct under 5% as well along the third as it does at best, so the coefficient there is of little use.", "The highest power factor is sought among the dopings of 10¹⁷ to 10²¹ per cm³ that give the coefficient the carriers' own sign, and leave the Fermi level within 0.5 eV of the gap. At 600 and 900 K it is still rising at one of those limits."], "on_the_method": {"known_error": "In our only tests with gaps over 1 eV in r²SCAN, on three oxides and TiCoSb, whose gaps reach 2.2 eV, it fell short of all 14 measured coefficients, typically by a third."}}, "run_times": {"this_property": ["r²SCAN+SOC single point with band energies, 7 runs (32 atoms, 24 k-points): from 17 s (bands at 6 k-points) to 68 s (bands at 45 k-points) on 16 vCPUs (AMD EPYC), summing to 5.8 min.", "Gaussian-process model of a hybrid's correction to the bands, 3 runs: 2 to 3 s each on 4 vCPUs (AMD EPYC), summing to 8 s.", "HSE06+SOC single point with band energies, 5 runs (32 atoms, 12 k-points, bands at 6 k-points, light settings): 1.8 to 2.6 min each on 32 vCPUs (AMD EPYC), summing to 12 min.", "BoltzTraP2, band interpolation and Boltzmann transport (32 atoms, 30 bands, 232 irreducible k-points): 6 s on 4 vCPUs (AMD EPYC).", "BoltzTraP2, band interpolation and search for valleys (32 atoms, 30 bands, 232 irreducible k-points): 3 s on 4 vCPUs (AMD EPYC).", "Together these used 7.8 vCPU-hours."]}}